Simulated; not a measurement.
{"formula": "Rb2Sc2SnS6", "space_group": "C2/m", "property": "refractive index and optical absorption", "method": {"name": "r²SCAN+rVV10 by independent particles, moved to HSE06's gap, without excitons, local fields, phonons or spin–orbit coupling", "program": "dft", "known_error": "In our tests on 54 crystals with direct gaps over 1.2 eV, it missed the refractive index measured below the gap by 3% on average, while Abbe numbers were about a quarter too high, and absorption near the edge was often only half the measured."}, "notes": ["The onsets share the error of HSE06's gap. In our tests on 150 semiconductors to which it gave 1 to 4 eV, HSE06 missed the measured gap by 0.3 eV on average, and was up to about 1 eV too narrow in ionic ones.", "Coordinates of k are in the reciprocal axes of the conventional cell.", "The remaining notes are on the crystal's structure and ground state.", "The gap in r²SCAN+rVV10 is typically 20 to 30% too narrow, by our tests."], "structure": {"cell": {"a": 6.499, "b": 11.272, "c": 8.089, "beta": 105.87}, "sites": [["Rb", "4g", 0, 0.1683, 0], ["Sc", "4h", 0, 0.3327, 0.5], ["Sn", "2c", 0, 0, 0.5], ["S", "4i", 0.2678, 0, 0.3182], ["S", "8j", 0.2282, 0.1646, 0.6829]], "relaxed_in": "r²SCAN+rVV10", "starting_structure": "a calculated one from the Alexandria database"}, "values": {"refractive_index_at_long_wavelengths": 2.29, "electronic_permittivity": 5.26, "refractive_index_at_589_nm": 2.48, "refractive_index_at_589_nm_by_polarisation": {"perpendicular to the ab plane": 2.26, "along b": 2.57, "along a": 2.58}, "birefringence_at_long_wavelengths": 0.2, "birefringence_at_589_nm": 0.323, "abbe_number": null, "onset_of_direct_absorption_at_1_per_μm_eV": 2.67, "onset_above_band_gap_eV": 0.47, "onset_of_direct_absorption_at_10_per_μm_eV": 2.88, "direct_absorption_at_589_nm_per_μm": 0, "efficiency_of_an_ideal_solar_cell_0.5_μm_thick_by_direct_absorption_percent": 7.5}, "ground_state": {"method": "r²SCAN+rVV10", "program": "dft", "energy_above_hull_meV_per_atom": 13, "magnetic_order": "none"}, "notes_on_the_results": {"notes": ["Every transition is moved up by 0.62 eV, which makes the least direct gap 2.65 eV, as in HSE06. The band gap in HSE06 is 2.20 eV, and without phonons nothing is absorbed between the two.", "The transition across r²SCAN+rVV10's least direct gap, at a point near k = (0.64, 0, −0.47), is forbidden or nearly so: its Kane energy 2|p|²/m is under 0.01 eV. The first transition at that point whose mean Kane energy is 1 eV or more lies 0.87 eV higher.", "Some polarisation reaches 1 per μm at 2.65 eV, and at 2.96 eV all of them do, a spread of 0.31 eV. The first polarisation lies along b and the last perpendicular to the ab plane, 90° apart.", "Up to 10 eV, the mean ε₂, smoothed by 0.1 eV, has peaks of 3.2 at 3.0 eV, 5.1 at 4.2 eV, 7.7 at 5.7 eV and 8.6 at 7.1 eV.", "The mean index rises by 0.2443 from 656 to 486 nm, for an Abbe number of 6.1, which doesn't count, since the crystal absorbs at or near those wavelengths.", "Sunlight (AM1.5G) offers 10.6 mA/cm² above the band gap of 2.20 eV, of which a film 500 nm thick on a mirror, with no reflection at its front, absorbs 4.3 by direct transitions. With only the radiative loss of a perfect absorber with that gap, a film's efficiency would be 7.5%. With so indirect a gap a real film also absorbs with a phonon's help, as silicon does, and could be far more efficient."]}, "run_times": {"this_property": ["HSE06 single point with band energies (11 atoms, 36 k-points, bands at 8 k-points): 10 s on 16 vCPUs (AMD EPYC).", "r²SCAN+rVV10 single point with independent-particle optics (11 atoms, 80 k-points, 107 bands, k·p interpolation between the k-points): 39 s on 4 vCPUs (AMD EPYC).", "r²SCAN+rVV10 single point with independent-particle optics (11 atoms, 80 k-points, 1 k-point for the optics, 30 empty bands): 22 s on 4 vCPUs (AMD EPYC).", "Together these used 6.7 vCPU-minutes."]}}